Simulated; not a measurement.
{"series": "On surfaces of AlF₃, a metal atom takes 1 Cl in exchange for the surface's halide", "what_changes": "the face or the site", "about": "These values are gathered from the members' own records, and the series may have further members that aren't given here. A pair of members is compared in the methods that have both. The methods disagree on it if two put it in opposite orders, each by more than any stated margin, and it's otherwise too close to tell if one is within that margin. Signs are counted likewise. A percentage is null where the mean size is within the margin. Agreement between methods doesn't show that they're right.", "quantities": [{"quantity": "the energy to take up the last ligand from its acid, in eV", "methods_and_checks": ["A model of a step in thermal atomic layer etching. Materials and reagents are varied systematically, so this pair needn't be a known or workable etch. Each value is the energy of its equation's right side less the left, so a large positive one is a very unfavourable step. What isn't in square brackets is a gas. Each gas is the one written molecule, though some would condense or form dimers, as those of Al and Ga do strongly. Plane-wave PAW DFT, with no zero-point terms. Learned potentials proposed the structures, r²SCAN+rVV10 converged them, and any other method is a single point on those. RPBE has no dispersion term, so can put a state that dispersion binds, as it does a large adsorbed molecule, far too high. This sort missed our check against the temperatures at which chlorosilanes and TiCl₄ begin to etch fluoride powders, which tests only an order. Over 17 cases, the energy of an atom's whole removal from one flat face in r²SCAN+rVV10 put 28 of 38 like pairs (74%) in the measured order, where the mark was 75% and chance gives 50%. Those cases rest on seven slabs, and no other ligand or sort of surface was tested. With two or more ligands on the atom, one search alone can miss a far lower form. "], "members": [{"member": "amorphous AlF₃", "note": "[surface] + HCl → [Al with 1 Cl] + HF. Its own record lists a doubt.", "r²SCAN+rVV10": 0.33, "HSE06-D3(BJ)": 0.23, "rev-vdW-DF2": 0.32, "RPBE": 0.33, "ωB97M-V": 0.3}, {"member": "α-AlF₃(01-12) at its fivefold site", "note": "[surface] + HCl → [Al with 1 Cl] + HF. By a learned potential, the surface with 1 Cl on its Al atom and 1 F fewer is metastable by about 0.7 eV.", "r²SCAN+rVV10": 1.0, "HSE06-D3(BJ)": 0.9, "rev-vdW-DF2": 0.97, "RPBE": 1.16, "ωB97M-V": 0.96}, {"member": "α-AlF₃(01-12) at its sixfold site", "note": "[surface] + HCl → [Al with 1 Cl] + HF.", "r²SCAN+rVV10": 0.35, "HSE06-D3(BJ)": 0.25, "rev-vdW-DF2": 0.35, "RPBE": 0.42, "ωB97M-V": 0.31}, {"member": "α-AlF₃(01-12) with one added AlF₃ unit", "note": "[surface] + HCl → [Al with 1 Cl] + HF.", "r²SCAN+rVV10": 0.32, "HSE06-D3(BJ)": 0.22, "rev-vdW-DF2": 0.32, "RPBE": 0.3, "ωB97M-V": 0.29}, {"member": "α-AlF₃(11-20)", "note": "[surface] + HCl → [Al with 1 Cl] + HF.", "r²SCAN+rVV10": 0.27, "HSE06-D3(BJ)": 0.18, "rev-vdW-DF2": 0.28, "RPBE": 0.37, "ωB97M-V": 0.24}], "agreement": {"margin": 0.03, "all methods but RPBE": {"on_each_member's_sign": {"agree": 5, "disagree": 0}, "on_each_pair's_order": {"agree": 7, "disagree": 0, "too_close_to_tell": 3}}, "all methods": {"on_each_member's_sign": {"agree": 5, "disagree": 0}, "on_each_pair's_order": {"agree": 5, "disagree": 2, "too_close_to_tell": 3}}, "HSE06-D3(BJ) against r²SCAN+rVV10": {"on_each_member's_sign": {"agree": 5, "disagree": 0}, "on_each_pair's_order": {"agree": 7, "disagree": 0, "too_close_to_tell": 3}, "mean_difference": -0.098, "mean_absolute_difference_as_percent_of_the_mean_size": 21.6, "mean_absolute_difference_in_changes_between_members_as_percent_of_their_mean_size": 1.3}, "rev-vdW-DF2 against r²SCAN+rVV10": {"on_each_member's_sign": {"agree": 5, "disagree": 0}, "on_each_pair's_order": {"agree": 7, "disagree": 0, "too_close_to_tell": 3}, "mean_difference": -0.006, "mean_absolute_difference_as_percent_of_the_mean_size": 2.2, "mean_absolute_difference_in_changes_between_members_as_percent_of_their_mean_size": 6.0}, "ωB97M-V against r²SCAN+rVV10": {"on_each_member's_sign": {"agree": 5, "disagree": 0}, "on_each_pair's_order": {"agree": 7, "disagree": 0, "too_close_to_tell": 3}, "mean_difference": -0.034, "mean_absolute_difference_as_percent_of_the_mean_size": 7.5, "mean_absolute_difference_in_changes_between_members_as_percent_of_their_mean_size": 2.0}, "RPBE against r²SCAN+rVV10": {"on_each_member's_sign": {"agree": 5, "disagree": 0}, "on_each_pair's_order": {"agree": 5, "disagree": 2, "too_close_to_tell": 3}, "mean_difference": 0.062, "mean_absolute_difference_as_percent_of_the_mean_size": 15.4, "mean_absolute_difference_in_changes_between_members_as_percent_of_their_mean_size": 30.9}}}, {"quantity": "the energy for the atom to leave with its ligands, in eV", "methods_and_checks": ["A model of a step in thermal atomic layer etching. Materials and reagents are varied systematically, so this pair needn't be a known or workable etch. Each value is the energy of its equation's right side less the left, so a large positive one is a very unfavourable step. What isn't in square brackets is a gas. Each gas is the one written molecule, though some would condense or form dimers, as those of Al and Ga do strongly. Plane-wave PAW DFT, with no zero-point terms. Learned potentials proposed the structures, r²SCAN+rVV10 converged them, and any other method is a single point on those. RPBE has no dispersion term, so can put a state that dispersion binds, as it does a large adsorbed molecule, far too high. This sort missed our check against the temperatures at which chlorosilanes and TiCl₄ begin to etch fluoride powders, which tests only an order. Over 17 cases, the energy of an atom's whole removal from one flat face in r²SCAN+rVV10 put 28 of 38 like pairs (74%) in the measured order, where the mark was 75% and chance gives 50%. Those cases rest on seven slabs, and no other ligand or sort of surface was tested. With two or more ligands on the atom, one search alone can miss a far lower form. "], "members": [{"member": "amorphous AlF₃", "note": "[Al with 1 Cl] → [vacancy] + AlF₂Cl. Its own record lists a doubt.", "r²SCAN+rVV10": 4.28, "HSE06-D3(BJ)": 3.85, "rev-vdW-DF2": 3.6, "RPBE": 2.3, "ωB97M-V": 4.11}, {"member": "α-AlF₃(01-12) at its fivefold site", "note": "[Al with 1 Cl] → [vacancy] + AlF₂Cl. By a learned potential, the surface with 1 Cl on its Al atom and 1 F fewer is metastable by about 0.7 eV. In r²SCAN+rVV10 the vacancy can heal by 0.7 eV.", "r²SCAN+rVV10": 4.91, "HSE06-D3(BJ)": 4.49, "rev-vdW-DF2": 4.03, "RPBE": 2.28, "ωB97M-V": 4.71}, {"member": "α-AlF₃(01-12) at its sixfold site", "note": "[Al with 1 Cl] → [vacancy] + AlF₂Cl. In r²SCAN+rVV10 the vacancy can heal by 0.8 eV.", "r²SCAN+rVV10": 5.62, "HSE06-D3(BJ)": 5.21, "rev-vdW-DF2": 4.7, "RPBE": 3.1, "ωB97M-V": 5.42}, {"member": "α-AlF₃(01-12) with one added AlF₃ unit", "note": "[Al with 1 Cl] → [vacancy] + AlF₂Cl.", "r²SCAN+rVV10": 3.41, "HSE06-D3(BJ)": 3.12, "rev-vdW-DF2": 2.77, "RPBE": 1.71, "ωB97M-V": 3.24}, {"member": "α-AlF₃(11-20)", "note": "[Al with 1 Cl] → [vacancy] + AlF₂Cl. In r²SCAN+rVV10 the vacancy can heal by 0.9 eV.", "r²SCAN+rVV10": 4.22, "HSE06-D3(BJ)": 3.88, "rev-vdW-DF2": 3.48, "RPBE": 2.06, "ωB97M-V": 4.03}], "agreement": {"margin": 0.03, "all methods but RPBE": {"on_each_member's_sign": {"agree": 5, "disagree": 0}, "on_each_pair's_order": {"agree": 9, "disagree": 0, "too_close_to_tell": 1}}, "all methods": {"on_each_member's_sign": {"agree": 5, "disagree": 0}, "on_each_pair's_order": {"agree": 8, "disagree": 0, "too_close_to_tell": 2}}, "HSE06-D3(BJ) against r²SCAN+rVV10": {"on_each_member's_sign": {"agree": 5, "disagree": 0}, "on_each_pair's_order": {"agree": 9, "disagree": 0, "too_close_to_tell": 1}, "mean_difference": -0.378, "mean_absolute_difference_as_percent_of_the_mean_size": 8.4, "mean_absolute_difference_in_changes_between_members_as_percent_of_their_mean_size": 7.0}, "rev-vdW-DF2 against r²SCAN+rVV10": {"on_each_member's_sign": {"agree": 5, "disagree": 0}, "on_each_pair's_order": {"agree": 10, "disagree": 0}, "mean_difference": -0.772, "mean_absolute_difference_as_percent_of_the_mean_size": 17.2, "mean_absolute_difference_in_changes_between_members_as_percent_of_their_mean_size": 14.9}, "ωB97M-V against r²SCAN+rVV10": {"on_each_member's_sign": {"agree": 5, "disagree": 0}, "on_each_pair's_order": {"agree": 10, "disagree": 0}, "mean_difference": -0.186, "mean_absolute_difference_as_percent_of_the_mean_size": 4.1, "mean_absolute_difference_in_changes_between_members_as_percent_of_their_mean_size": 1.8}, "RPBE against r²SCAN+rVV10": {"on_each_member's_sign": {"agree": 5, "disagree": 0}, "on_each_pair's_order": {"agree": 9, "disagree": 0, "too_close_to_tell": 1}, "mean_difference": -2.2, "mean_absolute_difference_as_percent_of_the_mean_size": 49.0, "mean_absolute_difference_in_changes_between_members_as_percent_of_their_mean_size": 47.0}}}, {"quantity": "the energy of the whole removal from this site, in eV", "methods_and_checks": ["A model of a step in thermal atomic layer etching. Materials and reagents are varied systematically, so this pair needn't be a known or workable etch. Each value is the energy of its equation's right side less the left, so a large positive one is a very unfavourable step. What isn't in square brackets is a gas. Each gas is the one written molecule, though some would condense or form dimers, as those of Al and Ga do strongly. Plane-wave PAW DFT, with no zero-point terms. Learned potentials proposed the structures, r²SCAN+rVV10 converged them, and any other method is a single point on those. RPBE has no dispersion term, so can put a state that dispersion binds, as it does a large adsorbed molecule, far too high. This sort missed our check against the temperatures at which chlorosilanes and TiCl₄ begin to etch fluoride powders, which tests only an order. Over 17 cases, the energy of an atom's whole removal from one flat face in r²SCAN+rVV10 put 28 of 38 like pairs (74%) in the measured order, where the mark was 75% and chance gives 50%. Those cases rest on seven slabs, and no other ligand or sort of surface was tested. With two or more ligands on the atom, one search alone can miss a far lower form. "], "members": [{"member": "amorphous AlF₃", "note": "[surface] + HCl → [vacancy] + AlF₂Cl + HF. Its own record lists a doubt.", "r²SCAN+rVV10": 4.6, "HSE06-D3(BJ)": 4.08, "rev-vdW-DF2": 3.92, "RPBE": 2.62, "ωB97M-V": 4.41}, {"member": "α-AlF₃(01-12) at its fivefold site", "note": "[surface] + HCl → [vacancy] + AlF₂Cl + HF. In r²SCAN+rVV10 the vacancy can heal by 0.7 eV.", "r²SCAN+rVV10": 5.91, "HSE06-D3(BJ)": 5.39, "rev-vdW-DF2": 4.99, "RPBE": 3.43, "ωB97M-V": 5.67}, {"member": "α-AlF₃(01-12) at its sixfold site", "note": "[surface] + HCl → [vacancy] + AlF₂Cl + HF. In r²SCAN+rVV10 the vacancy can heal by 0.8 eV.", "r²SCAN+rVV10": 5.97, "HSE06-D3(BJ)": 5.46, "rev-vdW-DF2": 5.05, "RPBE": 3.51, "ωB97M-V": 5.73}, {"member": "α-AlF₃(01-12) with one added AlF₃ unit", "note": "[surface] + HCl → [vacancy] + AlF₂Cl + HF.", "r²SCAN+rVV10": 3.73, "HSE06-D3(BJ)": 3.35, "rev-vdW-DF2": 3.09, "RPBE": 2.01, "ωB97M-V": 3.53}, {"member": "α-AlF₃(11-20)", "note": "[surface] + HCl → [vacancy] + AlF₂Cl + HF. In r²SCAN+rVV10 the vacancy can heal by 0.9 eV.", "r²SCAN+rVV10": 4.49, "HSE06-D3(BJ)": 4.06, "rev-vdW-DF2": 3.76, "RPBE": 2.43, "ωB97M-V": 4.27}], "agreement": {"margin": 0.03, "all methods but RPBE": {"on_each_member's_sign": {"agree": 5, "disagree": 0}, "on_each_pair's_order": {"agree": 9, "disagree": 0, "too_close_to_tell": 1}}, "all methods": {"on_each_member's_sign": {"agree": 5, "disagree": 0}, "on_each_pair's_order": {"agree": 9, "disagree": 0, "too_close_to_tell": 1}}, "HSE06-D3(BJ) against r²SCAN+rVV10": {"on_each_member's_sign": {"agree": 5, "disagree": 0}, "on_each_pair's_order": {"agree": 9, "disagree": 0, "too_close_to_tell": 1}, "mean_difference": -0.472, "mean_absolute_difference_as_percent_of_the_mean_size": 9.6, "mean_absolute_difference_in_changes_between_members_as_percent_of_their_mean_size": 6.3}, "rev-vdW-DF2 against r²SCAN+rVV10": {"on_each_member's_sign": {"agree": 5, "disagree": 0}, "on_each_pair's_order": {"agree": 10, "disagree": 0}, "mean_difference": -0.778, "mean_absolute_difference_as_percent_of_the_mean_size": 15.7, "mean_absolute_difference_in_changes_between_members_as_percent_of_their_mean_size": 13.6}, "ωB97M-V against r²SCAN+rVV10": {"on_each_member's_sign": {"agree": 5, "disagree": 0}, "on_each_pair's_order": {"agree": 10, "disagree": 0}, "mean_difference": -0.218, "mean_absolute_difference_as_percent_of_the_mean_size": 4.4, "mean_absolute_difference_in_changes_between_members_as_percent_of_their_mean_size": 2.4}, "RPBE against r²SCAN+rVV10": {"on_each_member's_sign": {"agree": 5, "disagree": 0}, "on_each_pair's_order": {"agree": 10, "disagree": 0}, "mean_difference": -2.14, "mean_absolute_difference_as_percent_of_the_mean_size": 43.3, "mean_absolute_difference_in_changes_between_members_as_percent_of_their_mean_size": 33.9}}}, {"quantity": "the energy to take up the last ligand from another reagent, in eV", "methods_and_checks": ["A model of a step in thermal atomic layer etching. Materials and reagents are varied systematically, so this pair needn't be a known or workable etch. Each value is the energy of its equation's right side less the left, so a large positive one is a very unfavourable step. What isn't in square brackets is a gas. Each gas is the one written molecule, though some would condense or form dimers, as those of Al and Ga do strongly. Plane-wave PAW DFT, with no zero-point terms. Learned potentials proposed the structures, r²SCAN+rVV10 converged them, and any other method is a single point on those. RPBE has no dispersion term, so can put a state that dispersion binds, as it does a large adsorbed molecule, far too high. This sort missed our check against the temperatures at which chlorosilanes and TiCl₄ begin to etch fluoride powders, which tests only an order. Over 17 cases, the energy of an atom's whole removal from one flat face in r²SCAN+rVV10 put 28 of 38 like pairs (74%) in the measured order, where the mark was 75% and chance gives 50%. Those cases rest on seven slabs, and no other ligand or sort of surface was tested. With two or more ligands on the atom, one search alone can miss a far lower form. "], "members": [{"member": "amorphous AlF₃", "note": "[surface] + SiCl₄ → [Al with 1 Cl] + SiFCl₃. Its own record lists a doubt.", "r²SCAN+rVV10": -0.22, "HSE06-D3(BJ)": -0.2, "rev-vdW-DF2": -0.16, "RPBE": -0.14, "ωB97M-V": -0.23}, {"member": "α-AlF₃(01-12) at its fivefold site", "note": "[surface] + SiCl₄ → [Al with 1 Cl] + SiFCl₃. By a learned potential, the surface with 1 Cl on its Al atom and 1 F fewer is metastable by about 0.7 eV.", "r²SCAN+rVV10": 0.45, "HSE06-D3(BJ)": 0.47, "rev-vdW-DF2": 0.49, "RPBE": 0.69, "ωB97M-V": 0.44}, {"member": "α-AlF₃(01-12) at its sixfold site", "note": "[surface] + SiCl₄ → [Al with 1 Cl] + SiFCl₃.", "r²SCAN+rVV10": -0.19, "HSE06-D3(BJ)": -0.18, "rev-vdW-DF2": -0.13, "RPBE": -0.04, "ωB97M-V": -0.21}, {"member": "α-AlF₃(01-12) with one added AlF₃ unit", "note": "[surface] + SiCl₄ → [Al with 1 Cl] + SiFCl₃.", "r²SCAN+rVV10": -0.23, "HSE06-D3(BJ)": -0.21, "rev-vdW-DF2": -0.16, "RPBE": -0.16, "ωB97M-V": -0.24}, {"member": "α-AlF₃(11-20)", "note": "[surface] + SiCl₄ → [Al with 1 Cl] + SiFCl₃.", "r²SCAN+rVV10": -0.27, "HSE06-D3(BJ)": -0.25, "rev-vdW-DF2": -0.2, "RPBE": -0.09, "ωB97M-V": -0.28}], "agreement": {"margin": 0.03, "all methods but RPBE": {"on_each_member's_sign": {"agree": 5, "disagree": 0}, "on_each_pair's_order": {"agree": 7, "disagree": 0, "too_close_to_tell": 3}}, "all methods": {"on_each_member's_sign": {"agree": 5, "disagree": 0}, "on_each_pair's_order": {"agree": 5, "disagree": 2, "too_close_to_tell": 3}}, "HSE06-D3(BJ) against r²SCAN+rVV10": {"on_each_member's_sign": {"agree": 5, "disagree": 0}, "on_each_pair's_order": {"agree": 7, "disagree": 0, "too_close_to_tell": 3}, "mean_difference": 0.018, "mean_absolute_difference_as_percent_of_the_mean_size": 6.6, "mean_absolute_difference_in_changes_between_members_as_percent_of_their_mean_size": 1.4}, "rev-vdW-DF2 against r²SCAN+rVV10": {"on_each_member's_sign": {"agree": 5, "disagree": 0}, "on_each_pair's_order": {"agree": 7, "disagree": 0, "too_close_to_tell": 3}, "mean_difference": 0.06, "mean_absolute_difference_as_percent_of_the_mean_size": 22.1, "mean_absolute_difference_in_changes_between_members_as_percent_of_their_mean_size": 4.7}, "ωB97M-V against r²SCAN+rVV10": {"on_each_member's_sign": {"agree": 5, "disagree": 0}, "on_each_pair's_order": {"agree": 7, "disagree": 0, "too_close_to_tell": 3}, "mean_difference": -0.012, "mean_absolute_difference_as_percent_of_the_mean_size": 4.4, "mean_absolute_difference_in_changes_between_members_as_percent_of_their_mean_size": 1.4}, "RPBE against r²SCAN+rVV10": {"on_each_member's_sign": {"agree": 5, "disagree": 0}, "on_each_pair's_order": {"agree": 6, "disagree": 2, "too_close_to_tell": 2}, "mean_difference": 0.144, "mean_absolute_difference_as_percent_of_the_mean_size": 52.9, "mean_absolute_difference_in_changes_between_members_as_percent_of_their_mean_size": 29.7}}}, {"quantity": "the energy of the whole removal from this site by that reagent, in eV", "methods_and_checks": ["A model of a step in thermal atomic layer etching. Materials and reagents are varied systematically, so this pair needn't be a known or workable etch. Each value is the energy of its equation's right side less the left, so a large positive one is a very unfavourable step. What isn't in square brackets is a gas. Each gas is the one written molecule, though some would condense or form dimers, as those of Al and Ga do strongly. Plane-wave PAW DFT, with no zero-point terms. Learned potentials proposed the structures, r²SCAN+rVV10 converged them, and any other method is a single point on those. RPBE has no dispersion term, so can put a state that dispersion binds, as it does a large adsorbed molecule, far too high. This sort missed our check against the temperatures at which chlorosilanes and TiCl₄ begin to etch fluoride powders, which tests only an order. Over 17 cases, the energy of an atom's whole removal from one flat face in r²SCAN+rVV10 put 28 of 38 like pairs (74%) in the measured order, where the mark was 75% and chance gives 50%. Those cases rest on seven slabs, and no other ligand or sort of surface was tested. With two or more ligands on the atom, one search alone can miss a far lower form. "], "members": [{"member": "amorphous AlF₃", "note": "[surface] + SiCl₄ → [vacancy] + AlF₂Cl + SiFCl₃. Its own record lists a doubt.", "r²SCAN+rVV10": 4.06, "HSE06-D3(BJ)": 3.65, "rev-vdW-DF2": 3.44, "RPBE": 2.16, "ωB97M-V": 3.89}, {"member": "α-AlF₃(01-12) at its fivefold site", "note": "[surface] + SiCl₄ → [vacancy] + AlF₂Cl + SiFCl₃. In r²SCAN+rVV10 the vacancy can heal by 0.7 eV.", "r²SCAN+rVV10": 5.36, "HSE06-D3(BJ)": 4.95, "rev-vdW-DF2": 4.51, "RPBE": 2.97, "ωB97M-V": 5.15}, {"member": "α-AlF₃(01-12) at its sixfold site", "note": "[surface] + SiCl₄ → [vacancy] + AlF₂Cl + SiFCl₃. In r²SCAN+rVV10 the vacancy can heal by 0.8 eV.", "r²SCAN+rVV10": 5.43, "HSE06-D3(BJ)": 5.02, "rev-vdW-DF2": 4.57, "RPBE": 3.05, "ωB97M-V": 5.21}, {"member": "α-AlF₃(01-12) with one added AlF₃ unit", "note": "[surface] + SiCl₄ → [vacancy] + AlF₂Cl + SiFCl₃.", "r²SCAN+rVV10": 3.18, "HSE06-D3(BJ)": 2.91, "rev-vdW-DF2": 2.61, "RPBE": 1.55, "ωB97M-V": 3.01}, {"member": "α-AlF₃(11-20)", "note": "[surface] + SiCl₄ → [vacancy] + AlF₂Cl + SiFCl₃. In r²SCAN+rVV10 the vacancy can heal by 0.9 eV.", "r²SCAN+rVV10": 3.95, "HSE06-D3(BJ)": 3.63, "rev-vdW-DF2": 3.28, "RPBE": 1.97, "ωB97M-V": 3.74}], "agreement": {"margin": 0.03, "all methods but RPBE": {"on_each_member's_sign": {"agree": 5, "disagree": 0}, "on_each_pair's_order": {"agree": 9, "disagree": 0, "too_close_to_tell": 1}}, "all methods": {"on_each_member's_sign": {"agree": 5, "disagree": 0}, "on_each_pair's_order": {"agree": 9, "disagree": 0, "too_close_to_tell": 1}}, "HSE06-D3(BJ) against r²SCAN+rVV10": {"on_each_member's_sign": {"agree": 5, "disagree": 0}, "on_each_pair's_order": {"agree": 9, "disagree": 0, "too_close_to_tell": 1}, "mean_difference": -0.364, "mean_absolute_difference_as_percent_of_the_mean_size": 8.3, "mean_absolute_difference_in_changes_between_members_as_percent_of_their_mean_size": 6.3}, "rev-vdW-DF2 against r²SCAN+rVV10": {"on_each_member's_sign": {"agree": 5, "disagree": 0}, "on_each_pair's_order": {"agree": 10, "disagree": 0}, "mean_difference": -0.714, "mean_absolute_difference_as_percent_of_the_mean_size": 16.2, "mean_absolute_difference_in_changes_between_members_as_percent_of_their_mean_size": 13.7}, "ωB97M-V against r²SCAN+rVV10": {"on_each_member's_sign": {"agree": 5, "disagree": 0}, "on_each_pair's_order": {"agree": 10, "disagree": 0}, "mean_difference": -0.196, "mean_absolute_difference_as_percent_of_the_mean_size": 4.5, "mean_absolute_difference_in_changes_between_members_as_percent_of_their_mean_size": 2.4}, "RPBE against r²SCAN+rVV10": {"on_each_member's_sign": {"agree": 5, "disagree": 0}, "on_each_pair's_order": {"agree": 10, "disagree": 0}, "mean_difference": -2.06, "mean_absolute_difference_as_percent_of_the_mean_size": 46.8, "mean_absolute_difference_in_changes_between_members_as_percent_of_their_mean_size": 33.8}}}]}